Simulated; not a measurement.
{"film": "amorphous Al–Sn–Zn oxide (Al:Sn:Zn = 1:2:4)", "atoms_in_a_cell": {"Al": 10, "Sn": 20, "Zn": 40, "O": 95}, "method": "Plane-wave PAW calculations in our DFT code, on periodic amorphous cells of 52 to 72 metal atoms, which a learned potential quenched and r²SCAN relaxed. The other methods are single points there, and the nuclei are at rest. DD-PBE0 has 1/ε∞ of exact exchange, and HISS is a double range-separated hybrid. DD-RSH-CAM has Thomas and Fermi's range here, counting any filled outer d shells, which isn't fitted to ε(q) as the published method's is. In the gaps that share is 0.287 and that range 1.28 Å⁻¹, while for ε∞ DD-PBE0's share is 1.11 over r²SCAN's ε∞ of the cell. The structures are from the one k-point (¼, ¼, ¼), and the levels and masses from a 2×2×2 mesh that includes Γ. Permittivities are by perturbation theory, with the field on a shifted 2×2×2 mesh in r²SCAN, and at that one k-point in DD-PBE0, which lowered a hybrid's ε∞ by 1% in a cell of InGaZnO₄. The middle of the smooth cutoff is at 540 eV, or 510 in the hybrids and 570 in TASK, and the ageing's trials were at 330.", "film's_making": "The film is modelled by 6 cubic and periodic cells of 165 atoms, with no surface and no hydrogen of their own. They're fully oxidised (Al at +3, Sn at +4, Zn at +2), so no cation dopes them, and they have no carriers. A learned potential cooled each from a melt, at 30 K/ps from 1,900 to 700 K, at no pressure. Its cations began mixed at random, and cells so small can't show whether they would separate. r²SCAN relaxed the cells to zero pressure, though a cube keeps a shear stress, mostly of 1 to 2 GPa, and aged them: it put a vacancy (neutral, and +2) or a proton at each O, or a hydride beside each metal atom, relaxed, undid that and relaxed again, and kept forms that were over 0.04 eV lower with no O–O or metal–metal bond. A wider search can still find lower ones. A sputtered or ALD film isn't made so, and its structure may differ.", "definitions": "The gap is from the highest filled level to the lowest empty one. The former is a localised tail state, so it isn't a Tauc gap. An edge's zero is the electrostatic potential within 0.5 Å of the O nuclei, less the free atom's, as a mean. It depends on the PAW datasets, so only changes between films in one method mean anything. Those aren't band offsets, since the zero moves with O's neighbours, as a core level does. The mass is the mean of three at the conduction band's minimum, with no carriers. The ions' part is harmonic and at fixed strain, and one soft mode can raise it greatly, so a film's is its cells' median. A metal atom is bonded to each O within 2.35 Å for Al, 2.6 Å for Sn and 2.5 Å for Zn. The number of atoms that a state is spread over is the inverse of the sum of their shares' squares. Bragg strength is the mean of the three largest |⟨exp(ik·r)⟩|², and crystal-like atoms are counted by Steinhardt's q₆, each for the more ordered of the cations and the anions. A cell that passed 0.35 or 25% was dropped.", "known_errors": "The following tests are of the same methods in amorphous In–Ga–Zn oxides, and not in this film. In one cell of InGaZnO₄, Γ alone gave gaps within 0.05 eV (1.1%) of this mesh's in r²SCAN, TASK, HSE06, PBE0, DD-RSH-CAM and G₀W₀, and finer meshes raised r²SCAN's ε∞ by 0.4%. G₀W₀'s gap there, at Γ, was 21% wider from HSE06 than from r²SCAN. Before any ageing, eight cells of InGaZnO₄ that were three times as large had mean gaps at Γ 11 ± 4% narrower in r²SCAN and 7 ± 2% in HSE06 than eight of 168 atoms (with standard errors). So the gap isn't converged in size, probably since a larger cell holds a deeper tail state. In r²SCAN those cells were 1.3 ± 0.8% denser, and their mean bonds 0.1 to 0.2% longer. For ten cells drawn at random across the films, r²SCAN in VASP (at 600 eV, with its own PAW datasets) gave gaps at Γ 1.2 to 2.7% narrower than our DFT code's, and pressures of 0.8 to 1.1 GPa, which our DFT code's stiffnesses turn into 0.8 to 1.2% more volume. With harder datasets, at 750 eV and Γ alone, one of them had −0.6 GPa.", "lab_check": "Measured amorphous oxides with Sn, Si or Mg were compared with the nearest of our films, or with a mean of two. Films with W, Al, Hf or any other added cation weren't checked, nor were any masses, edges or permittivities. Four densities, of In–Si and In–Sn oxides, were 7.2% off in r²SCAN (root mean square), and their changes by 60% of the measured ones, which misses our bars of 5 and 50%. In–Si's three were 5 to 9% too high and In–Sn's 4% too low, but they were measured in different ways. With no bar set, ours were 16 and 21% denser than an ALD Sn–Zn oxide and SnO₂ from solution. The peaks of nine In–O, Sn–O and Zn–O bond lengths were 0.8% off (root mean square), within our bar of 2%. Against six measured gaps of oxides with Sn or Mg, HSE06's were 17 to 45% too narrow (31% on average), which misses our bar of 15%, r²SCAN's 63% and TASK's 36%, while DD-RSH-CAM's were on average 18% too wide. HISS's and DD-PBE0's were 12 and 15% off, either way (root mean squares). No method gave the changes from film to film better than guessing none, though the papers' ways of reading a gap differ by about as much as their films do. A measured gap is an extrapolated onset, which leaves out the tail states that set these.", "cell": 1, "structure_in_r²SCAN": {"cube's_side_Å": 12.6336, "positions_Å": ["Al 1.293 8.179 7.438", "Al 5.956 3.295 3.952", "Al 6.074 8.490 9.279", "Al 6.972 0.402 5.878", "Al 11.655 0.509 3.667", "Al 11.827 3.546 4.728", "Al 4.487 6.492 11.371", "Al 7.248 10.711 0.434", "Al 11.909 10.054 3.095", "Al 2.365 6.398 4.945", "Sn 1.298 12.264 1.360", "Sn 1.032 2.764 1.979", "Sn 9.897 8.733 1.226", "Sn 2.748 3.537 4.476", "Sn 1.508 5.647 9.938", "Sn 3.250 1.025 9.084", "Sn 4.251 11.025 1.560", "Sn 5.469 0.459 11.418", "Sn 10.948 4.826 7.266", "Sn 9.206 11.614 3.293", "Sn 10.560 8.584 7.459", "Sn 12.300 7.475 4.606", "Sn 4.385 8.978 6.403", "Sn 9.046 5.721 12.207", "Sn 9.167 9.214 10.678", "Sn 9.654 2.986 10.605", "Sn 0.429 1.391 6.545", "Sn 7.648 3.897 6.517", "Sn 7.408 7.021 6.523", "Sn 6.704 3.519 1.213", "Zn 2.408 11.159 6.826", "Zn 1.302 6.255 1.780", "Zn 1.687 4.074 7.402", "Zn 8.380 0.047 10.372", "Zn 12.090 10.720 5.987", "Zn 9.554 5.212 4.360", "Zn 5.147 6.295 4.459", "Zn 8.919 2.143 3.705", "Zn 10.700 11.526 8.630", "Zn 12.628 3.208 9.463", "Zn 4.164 1.623 6.296", "Zn 4.167 11.939 4.407", "Zn 6.710 1.982 8.633", "Zn 2.127 2.196 11.529", "Zn 2.168 9.883 3.604", "Zn 4.103 1.852 1.477", "Zn 2.880 8.328 10.207", "Zn 7.370 6.561 2.596", "Zn 6.432 0.208 3.031", "Zn 7.133 5.452 9.537", "Zn 5.560 11.552 8.398", "Zn 2.433 11.349 10.923", "Zn 10.801 6.318 9.799", "Zn 5.155 3.509 11.393", "Zn 12.626 0.578 9.573", "Zn 11.397 1.210 12.357", "Zn 4.687 4.269 8.559", "Zn 4.242 5.245 1.817", "Zn 8.126 0.923 0.540", "Zn 12.449 4.388 12.264", "Zn 11.477 11.024 11.556", "Zn 0.139 9.443 9.586", "Zn 10.253 3.284 1.541", "Zn 6.560 9.338 3.777", "Zn 1.783 9.324 0.609", "Zn 8.238 10.344 6.478", "Zn 12.056 7.512 12.239", "Zn 9.296 8.346 4.143", "Zn 4.915 8.169 1.471", "Zn 9.850 1.776 7.637", "O 9.134 7.064 10.717", "O 4.747 6.569 0.474", "O 2.025 1.465 0.655", "O 10.376 3.644 3.537", "O 6.466 0.376 9.608", "O 2.252 1.942 5.679", "O 6.254 5.471 5.900", "O 4.713 3.668 0.677", "O 5.567 11.066 3.198", "O 5.924 2.046 2.642", "O 2.746 6.502 11.210", "O 5.277 9.592 8.117", "O 9.661 11.237 10.361", "O 8.339 6.623 4.458", "O 4.062 1.983 10.872", "O 2.607 11.136 0.246", "O 2.318 4.876 5.826", "O 0.437 0.831 2.715", "O 8.455 9.538 12.578", "O 6.596 6.996 8.444", "O 10.407 10.527 2.039", "O 5.797 7.625 3.110", "O 1.079 7.173 6.054", "O 9.711 3.303 6.514", "O 1.223 3.773 10.937", "O 4.824 0.192 0.721", "O 8.786 1.745 9.262", "O 10.119 0.751 2.848", "O 11.230 8.337 2.945", "O 1.416 1.993 8.289", "O 4.809 7.982 10.429", "O 12.327 6.059 11.014", "O 11.464 0.770 7.833", "O 7.712 5.346 0.996", "O 3.762 7.348 5.471", "O 5.366 0.548 5.164", "O 7.164 12.070 11.943", "O 7.399 1.837 6.799", "O 8.342 8.319 2.377", "O 5.690 9.925 0.668", "O 3.322 9.242 2.063", "O 0.661 10.478 2.075", "O 3.726 12.380 7.584", "O 10.332 6.832 0.660", "O 1.404 7.510 9.051", "O 2.924 2.676 2.722", "O 7.842 11.869 1.761", "O 0.253 4.851 8.513", "O 5.335 5.166 10.534", "O 0.687 3.637 3.769", "O 10.717 8.229 5.490", "O 3.455 10.349 5.198", "O 7.998 0.329 4.393", "O 9.481 1.346 11.889", "O 8.150 4.423 10.885", "O 11.075 6.699 7.927", "O 6.633 3.943 8.313", "O 1.193 6.742 3.602", "O 10.264 10.629 7.004", "O 12.399 12.277 0.015", "O 11.303 11.460 4.188", "O 12.395 3.429 6.489", "O 2.924 11.967 2.817", "O 11.371 5.411 5.198", "O 6.018 4.686 2.837", "O 8.572 8.539 7.128", "O 11.566 2.023 10.501", "O 4.185 11.983 10.256", "O 6.247 8.582 5.678", "O 0.403 9.481 4.480", "O 7.022 11.692 6.974", "O 10.378 4.188 12.260", "O 12.544 9.277 7.507", "O 3.433 5.440 3.587", "O 11.952 2.651 0.917", "O 12.270 11.335 9.763", "O 11.765 1.645 4.957", "O 8.426 2.581 1.693", "O 2.655 9.289 7.453", "O 0.883 7.732 0.735", "O 8.390 10.149 4.431", "O 2.936 4.838 8.722", "O 10.754 8.839 9.461", "O 8.750 5.546 7.006", "O 7.384 9.412 9.925", "O 10.440 4.295 9.225", "O 4.505 2.276 8.131", "O 6.582 2.171 12.174", "O 7.616 3.350 4.565", "O 10.981 9.197 12.105", "O 4.659 3.208 5.083", "O 1.776 0.526 10.407", "O 0.817 12.060 6.333", "O 1.631 9.614 10.864", "O 1.196 4.553 1.040"], "greatest_shear_stress_from_being_held_cubic_GPa": 2.0}, "network_in_r²SCAN": {"percent_of_atoms_by_their_number_of_bonds": {"Al": {"4": 70, "5": 30}, "Sn": {"5": 10, "6": 85, "7": 5}, "Zn": {"3": 8, "4": 42, "5": 50}, "O": {"2": 1, "3": 43, "4": 54, "5": 2}}, "bonds'_quartiles_Å": {"Al–O": [1.758, 1.777, 1.834], "Sn–O": [2.028, 2.063, 2.142], "Zn–O": [1.956, 2.018, 2.102]}, "percent_of_linked_polyhedra_that_share": {"a corner": 75, "an edge": 25, "a face": 0}, "radius_of_a_cell's_widest_void_to_the_nuclei_Å": 2.6, "Bragg_strength": 0.23, "percent_of_crystal-like_atoms": 4, "mean_Bader_charges_e": {"Al": 2.58, "Sn": 2.54, "Zn": 1.32, "O": -1.36}}, "edge_states_in_HSE06": {"highest_filled": {"atoms_that_it_is_spread_over": 8, "percent_on": {"Al": 1, "Sn": 1, "Zn": 16, "O": 83}}, "lowest_empty": {"atoms_that_it_is_spread_over": 141, "percent_on": {"Al": 3, "Sn": 19, "Zn": 26, "O": 52}}}, "warnings_on_these_values": ["permittivities: soft_polar_mode", "DD-PBE0's ε∞: coarse_field_mesh"], "values": {"gap, in eV": {"r²SCAN": 1.53, "TASK": 2.42, "HSE06": 2.68, "HISS": 3.61, "DD-PBE0": 3.75, "DD-RSH-CAM": 4.58}, "valence edge against a reference at the O atoms, in eV": {"r²SCAN": -10.08, "TASK": -10.55, "HSE06": -10.93, "HISS": -11.96, "DD-PBE0": -11.62, "DD-RSH-CAM": -12.46}, "conduction edge against a reference at the O atoms, in eV": {"r²SCAN": -8.54, "TASK": -8.13, "HSE06": -8.25, "HISS": -8.35, "DD-PBE0": -7.87, "DD-RSH-CAM": -7.88}, "electron's effective mass, in m₀": {"r²SCAN": 0.274, "TASK": 0.334, "HSE06": 0.293}, "optical permittivity ε∞": {"r²SCAN": 3.89, "DD-PBE0": 3.49}, "ions' part of the static permittivity": {"r²SCAN": 11.7}, "density, in g/cm³": {"r²SCAN": 5.58}, "mean Al–O bond, in Å": {"r²SCAN": 1.799}, "mean Sn–O bond, in Å": {"r²SCAN": 2.086}, "mean Zn–O bond, in Å": {"r²SCAN": 2.046}, "mean number of bonds of Al": {"r²SCAN": 4.3}, "mean number of bonds of Sn": {"r²SCAN": 5.95}, "mean number of bonds of Zn": {"r²SCAN": 4.42}, "mean number of bonds of O": {"r²SCAN": 3.57}}, "ageing_in_r²SCAN": {"trials": 572, "distinct_lower_forms_found,_summed_over_their_rounds": 1, "lower_forms_taken": 1, "each_cell's_fall_in_energy_eV": [0.28], "like_trials_afterwards_at_random_sites": 24, "falls_of_over_0.04_eV_in_those": []}, "note_on_the_runs": "A run of the ageing, or of its test, holds up to about 50 relaxations, of which only the longest gives the steps and atoms below. A figure in a warning there is one run's.", "run_times": ["anneals by molecular dynamics, and relaxations with a learned potential, and not DFT, 3 runs (165 atoms): 97 to 945 s each on one shared H100.", "r²SCAN relaxation of the atoms and the volume, in our DFT code, 2 runs (165 atoms): 29 to 42 s each on 16 vCPUs (AMD EPYC).", "rough r²SCAN relaxations that age the cell, in our DFT code, 192 runs (164 to 166 atoms): 116 to 1,197 s each on 8 vCPUs (AMD EPYC, Intel Xeon).", "r²SCAN relaxations of the ageing's lower forms, in our DFT code (165 atoms): 45 s on 16 vCPUs (AMD EPYC).", "permittivities by perturbation theory, in r²SCAN and then DD-PBE0, in our DFT code (165 atoms): 82 s on one H100.", "single points in r²SCAN, TASK, HSE06, HISS, DD-PBE0, DD-RSH-CAM, with the search for lower states, in our DFT code (165 atoms): 178 s on one H100.", "effective masses by perturbation theory, in r²SCAN, TASK and HSE06, in our DFT code (165 atoms): 22 s on one H100.", "r²SCAN relaxations that test the cell's ageing, in our DFT code (166 atoms): 3,754 s on 16 vCPUs (Intel Xeon)."]}